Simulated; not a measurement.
{"formula": "ScFe6Sn6", "space_group": "P6/mmm", "property": "electric field gradients and quadrupole couplings", "method": {"name": "r²SCAN", "program": "dft", "known_error": "In our tests on 74 crystals, none a known magnet or with a U, 83 quadrupole couplings lay typically 10% from the measured ones, but small ones can be far off, and in four salts with nearly degenerate d orbitals Fe's Mössbauer splittings were mostly 1.6 to 3 times too large."}, "notes": ["The gradients are for atoms at rest. Vzz is the tensor's principal value of largest size. A coupling is the size of eQVzz/h, for the isotope's tabulated quadrupole moment Q (Stone, IAEA, INDC(NDS)-0833, 2021). A site's number counts its element's sites in the structure's order.", "Spin–orbit coupling is left out, which can move the gradients at and beside Sn. In our tests it moved some heavy elements' by next to nothing, and Bi's in Bi₂Se₃ by over half.", "The gradients are those of the magnetic state, whose order, uneven filling of the orbitals or slight distortion can give a site a gradient or an asymmetry that the structure's symmetry forbids. Where it makes a site's atoms differ, the largest is given. An NQR line leaves out the hyperfine field of that order, which would split it.", "The remaining notes are on the crystal's structure and ground state.", "r²SCAN puts the magnetic metals Cr, Fe and Co too low in energy beside many of their compounds, so one that has been made can seem unstable, most of all where that element is among its competing phases. r²SCAN puts grey tin, the reference for Sn, about 0.1 eV per atom too far below white tin, the metal (against the real difference in Mehl et al., arXiv:2010.07168). So a metal's formation energy can be about 0.1 eV too high for each Sn atom, as our fit to measured intermetallics also finds, with a wide scatter. That changes its energy above the hull only where elemental Sn is a competing phase.", "r²SCAN can give a metal moments that are too large, or that the real one lacks, and can choose the wrong order."], "caution": "Some of these results are doubtful; see the notes after them.", "structure": {"cell": {"a": 5.367, "c": 8.911}, "sites": [["Sc", "1a", 0, 0, 0], ["Fe", "6i", 0.5, 0, 0.2467], ["Sn", "2c", "1/3", "2/3", 0], ["Sn", "2d", "1/3", "2/3", 0.5], ["Sn", "2e", 0, 0, 0.331]], "relaxed_in": "r²SCAN", "starting_structure": "a calculated one from the Materials Project"}, "values": {"sites": {"Sc": {"Vzz_1e21_V_per_m2": -0.51, "asymmetry": 0.0, "Vzz_axis": "along c (towards a neighbouring Sn)", "isotope": "45Sc", "quadrupole_coupling_size_MHz": 2.69, "highest_NQR_line_MHz": 0.577}, "Fe": {"Vzz_1e21_V_per_m2": 3.45, "asymmetry": 0.88}, "Sn1": {"Vzz_1e21_V_per_m2": -15.2, "asymmetry": 0.0}, "Sn2": {"Vzz_1e21_V_per_m2": -20.9, "asymmetry": 0.0}, "Sn3": {"Vzz_1e21_V_per_m2": -1.96, "asymmetry": 0.0}}}, "ground_state": {"method": "r²SCAN", "program": "dft", "energy_above_hull_meV_per_atom": 51, "magnetic_order": "antiferromagnetic"}, "notes_on_the_results": {"notes": ["At Fe, Sn1, Sn2 and Sn3, a coarser mesh of k-points may change the gradient by up to a quarter, or by 0.04 × 10²¹ V/m² where it is small.", "Where the asymmetry is near 1, Vzz's sign and axis say little."]}, "run_times": {"this_property": ["r²SCAN single point with electric field gradients, 2 runs (13 atoms, spin-polarised): 40 s (486 k-points) and 56 s (1,008 k-points) on 16 vCPUs (AMD EPYC)."]}}